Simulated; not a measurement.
{"formula": "BaZn(CO3)F2", "space_group": "P6_3/m", "property": "point defect", "of": {"defect": "Al on Zn's site"}, "method": {"name": "r²SCAN supercell at one k-point, searched from several starting structures in PBEsol, corrected for its size, and set against HSE06's band edges", "program": "VASP 6.6.1, with our DFT code for the band edges and the permittivity, and pydefect 0.10.1 for the correction", "known_error": "Twenty donors' levels were 0.15 eV from measured ones on average, but the seven deeper than 0.1 eV were 0.4 off and the worst 1.4; formation energies were 0.5 eV off for Schottky and Frenkel pairs, nearly all in halides, and a like calculation of neutral oxygen vacancies was 0.8 eV off."}, "notes": ["Charges from +1 to −1 were calculated, in a supercell of 64 atoms whose images lie 9.7 Å apart. There, at one mean-value k-point, away from Γ, VASP relaxed eleven defect structures with PBEsol, and then, with r²SCAN, the best at each charge that the defect held. A relaxation stops, often at its first step in the second functional, once it is predicted to gain under 4 meV more in the first or 8 meV in the second, and that gain is counted. One that runs out of steps may have up to 50 meV left. The size correction (after Kumagai and Oba) uses a static permittivity of 7.8 to 11.6 by axis.", "The remaining notes are on the crystal's structure and ground state.", "The gap in r²SCAN is typically 20 to 30% too narrow, by our tests."], "values": {"host_band_gap_eV": 7.14, "stable_charges": [1, 0, -1], "transition_levels": [{"charges": "+1/0", "above_valence_band_eV": 6.06, "below_conduction_band_eV": 1.08}, {"charges": "0/-1", "above_valence_band_eV": 6.15, "below_conduction_band_eV": 1.0}], "formation_energy_with_fermi_level_at_valence_band_top_eV": {"+1": -3.03, "0": 3.03, "-1": 9.18}, "formation_energy_with_fermi_level_in_mid_gap_eV": 0.55, "growth_for_these_energies": {"favours_the_defect": "most", "chemical_potentials_from_elements_at_0_K_eV": {"Al": -5.09, "Zn": -1.17}, "in_equilibrium_with": ["elemental C", "solid ZnCO₃ from the Materials Project", "solid Ba₃Al₂F₁₂ from the Materials Project", "solid ZnAl₂O₄ from the Materials Project", "solid BaCO₃ from the Materials Project"]}, "unpaired_electrons": {"+1": 0, "0": 1, "-1": 0}, "capture_of_a_carrier": {"charge_before": 0, "captures": "hole", "zero_phonon_line_eV": 6.06, "relaxation_energy_eV": 2.58, "mean_phonon_energy_meV": 95, "huang_rhys_factor": 27.2, "classical_barrier_to_nonradiative_capture_eV": 1.17, "emission_peak_if_radiative_eV": 3.48, "emission_width_at_300_K_eV": 1.19}}, "structure": {"cell": {"a": 4.853, "c": 9.812}, "sites": [["Ba", "2b", 0, 0, 0], ["Zn", "2c", "1/3", "2/3", 0.25], ["C", "2d", "2/3", "1/3", 0.25], ["O", "6h", 0.3777, 0.1036, 0.25], ["F", "4f", "1/3", "2/3", 0.0456]], "relaxed_in": "r²SCAN", "starting_structure": "a measured one from the Crystallography Open Database"}, "ground_state": {"method": "r²SCAN", "program": "our DFT code", "energy_above_hull_meV_per_atom": 0, "magnetic_order": "none"}, "notes_on_the_results": {"notes": ["Aligned by the mean electrostatic potential, HSE06's valence-band top lies 0.99 eV below r²SCAN's, and its conduction-band bottom 0.40 eV above r²SCAN's, whose gap is 5.76 eV with the supercell's settings. Unless it is said below, a deep level stays put while those edges move, so its depth changes by that edge's shift.", "At a charge of +1, it has 2 F at 1.76 Å and 3 O at 1.86 Å, where Zn had 2 F at 2.01 Å and 3 O at 2.02 Å. At a charge of 0, with one unpaired electron and 59% of the atoms' spin on one C, it has 2 F at 1.79 Å and 3 O at 1.82 to 1.89 Å, where Zn had 2 F at 2.01 Å and 3 O at 2.02 Å. At a charge of −1, it has 2 F at 1.81 Å and 4 O at 1.82 to 2.06 Å, where Zn had 2 F at 2.01 Å and 3 O at 2.02 Å, and lies 0.4 Å off the site.", "At a charge of 0 the defect can capture a hole from the valence-band top, which frees 6.06 eV. The atoms then move, by 3.0 amu^½ Å in mass-weighted distance, and give 2.58 eV to phonons, so the emission peaks at 3.48 eV. Of that relaxation, 0.55 eV is the correction for the cell's size, mostly for the ions' polarisation beyond it. The motion and its forces are only those within the cell. By the forces that set off that motion, the phonons' mean energy is 95 meV, and so the Huang–Rhys factor is 27. That makes the band 1.16 eV wide at half its height in the cold, and 1.19 eV at 300 K. The two states' parabolas cross 1.2 eV up, which is the classical barrier to capture without light. Any error in HSE06's gap passes into these energies. Stiff modes rule the phonons' mean energy, so the Huang–Rhys factor is a lower bound. The hole is taken from its band's edge, though by this method it first traps itself in this crystal, by 1.04 eV, which would lower the zero-phonon line by as much. In our tests in GaN, this method's emission peaks were 0.15 to 0.9 eV too low.", "F₂ and O₂ are taken as no richer than at 1000 K and 1 bar, and all else is at 0 K. With the Fermi level less than 3.03 eV above the valence-band top its energy is below zero, so it would form until it had pushed the Fermi level back.", "By this method, the last electron at a charge of −1 is bound hardly more deeply, if at all, than one that traps itself in the perfect crystal, which gains 1.49 eV with its self-interaction avoided. So it may belong or pass to the host, and that charge may not be stable. The charge 0 is stable by only 0.04 eV, which is within this method's error, so it may not be stable at all. Only the nearest neighbours are listed, so longer bonds may be left out. HSE06 often makes so wide a gap too narrow, by a few tenths of an eV or, in the widest, by over 2 eV, so levels may lie further from one edge or both than is given, and one just inside the true gap may be missed. The edges' error also passes into the formation energies of charged states, and of those with a shallow or localised carrier."]}, "run_times": {"this_property": ["Our DFT code, r²SCAN single point (16 atoms, 75 k-points): 8 s on 4 vCPUs (AMD EPYC).", "Our DFT code, HSE06 single point with band energies (16 atoms, 32 k-points, bands at 1 k-point): 26 s on 16 vCPUs (AMD EPYC).", "Our DFT code, r²SCAN single point with band energies (16 atoms, 108 k-points, bands at 4 k-points): 12 s on 4 vCPUs (AMD EPYC).", "Our DFT code, r²SCAN DFPT Γ-point phonons, permittivity and Born charges with their ground state (16 atoms, 75 k-points, further k-points of its own for the field's response): 21 s on 16 vCPUs (AMD EPYC).", "pydefect, finite-size charge corrections, 12 runs: 2 to 3 s each on 4 vCPUs (AMD EPYC), summing to 32 s.", "Its runs, timed or not, include those on the perfect crystal, and any on an element, but not those behind its hull of competing phases."]}}